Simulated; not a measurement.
{"formula": "Mn2FeO4", "space_group": "C2/c", "property": "band gap", "method": {"name": "HSE06, without phonons or spin–orbit coupling", "program": "dft", "known_error": "In our tests on 44 magnetic insulators of 3d metals, HSE06 missed the measured gap, mostly an edge of absorption, by 0.7 eV on average, and was usually too wide."}, "notes": ["Those differ slightly, which adds to the error of any difference between the runs, and can by itself fail a check.", "The least direct gap is taken within one spin.", "HSE06's band edges were sought on its k-mesh, at points where the ground state's bands lie at or near their edges, and where its own levels pointed to a narrower gap. So a place that symmetry doesn't fix is usually taken from those bands, and is only rough.", "Coordinates of k are in the reciprocal axes of the conventional cell.", "The remaining notes are on the crystal's structure and ground state.", "r²SCAN+U can choose the wrong magnetic order, or give one to a crystal that really has none.", "With a U, an order of the d orbitals can distort a crystal far more than it really does."], "structure": {"cell": {"a": 8.391, "b": 8.356, "c": 6.07, "beta": 132.62}, "sites": [["Mn", "4c", 0.25, 0.25, 0], ["Mn", "4e", 0, 0.3821, 0.25], ["Fe", "4a", 0, 0, 0], ["O", "8f", 0.0192, 0.2384, 0.0004], ["O", "8f", 0.2251, 0.0161, 0.9638]], "relaxed_in": "r²SCAN+U (U = 1.7 eV on Mn and 2.5 eV on Fe)", "starting_structure": "a calculated one from the Materials Project"}, "values": {"band_gap_eV": 2.14, "gap_type": "indirect", "valence_top_at": "near k = (0.66, 0.02, −0.54)", "conduction_bottom_at": "Γ", "least_direct_gap_eV": 2.24, "least_direct_gap_at": "zone-boundary point k = (0, 1, 0)", "sizes_of_the_largest_moments_within_atomic_spheres_μB": {"Mn": 4.02, "Fe": 3.99, "O": 0.16}}, "measured": ["Measured on Mn2FeO4 (alloy, I41/amd): ordered moment 4.65 μB (for Mn, 10 K, neutron powder diffraction)."], "ground_state": {"method": "r²SCAN+U", "program": "dft", "energy_above_hull_meV_per_atom": 8, "band_gap_eV": 1.0, "magnetic_order": "ferrimagnetic", "kind_of_order_is_decided_in_this_method": false}, "notes_on_the_results": {"notes": ["Both edges belong to the majority spin.", "The remaining notes are on the crystal's structure and ground state.", "Another order lies too close to the ground state for the kind of order to be decided.", "The search for its ground state included starts in which octahedra of Mn had been given a Jahn–Teller distortion, and the lowest state came from those. Other distortions weren't searched for, so the crystal may be unstable against one.", "Its competing phases had fewer starts in their searches, so one with Mn may have a lower state too, which would raise the energy above the hull."]}, "run_times": {"this_property": ["HSE06 single point with band energies (14 atoms, 48 k-points, bands at 7 k-points, spin-polarised): 39 s on 16 vCPUs (Intel Xeon).", "PBEsol+U single point (14 atoms, 16 k-points, spin-polarised): 6 s on 4 vCPUs (Intel Xeon).", "PBEsol+U single point (14 atoms, 16 k-points, spin-polarised): 11 s on 16 vCPUs (Intel Xeon).", "PBEsol+U search for the lowest filling of the orbitals (14 atoms, 16 k-points, spin-polarised, light settings): 9 s on 4 vCPUs (Intel Xeon).", "HSE06 single point with band energies (14 atoms, 48 k-points, bands at 7 k-points, spin-polarised): 2.6 min on 16 vCPUs (Intel Xeon).", "Together these used 56 vCPU-minutes."]}}